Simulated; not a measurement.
{"formula": "Sb2S3", "space_group": "Pnma", "property": "the electronic and static permittivities, Born charges and optical vibrations at Γ", "method": {"name": "the dielectric response, starting from the crystal as relaxed in PBEsol", "program": "our DFT code", "run_in": "PBEsol", "as_run": ["Our DFT code calculated the response to a field and the vibrations at Γ by perturbation theory in PBEsol, for the relaxed crystal. The k-mesh may be coarse for the vibrations. It wasn't refined further, since a small error in their forces would change the static permittivity by under 4%."], "by_quantity": ["birefringence: PBEsol, of the electrons alone, at long wavelengths; in size", "refractive index: PBEsol, of the electrons alone, at long wavelengths"], "in_general": "Perturbation theory gives the electronic permittivity and, except in most magnets, the Born charges. Where it can't take the ground state's functional, another stands in. Harmonic vibrations give the ions' part. Against measurements, r²SCAN's electronic permittivity was typically 5% off (HSE06's 2%), at worst 31% high or 66% low, and the top frequency 3%. Across 120 crystals, r²SCAN's static permittivity was typically 4% off below 20, and 21% above. Our DFT code gives the electrons' response and force constants. A repeat uses VASP. Our own scripts take slopes where runs give only forces or Berry phases, impose symmetry and sum rules, find the modes, and apply Gonze and Lee's formulas.", "caveats": ["In our tests r²SCAN's ε∞ was 7% above measurement in GaAs, but 29% in Cu₂O, whose band edge has d states."]}, "caution": "Some of these results are doubtful; see the notes after them.", "values": {"electronic_permittivity": 14.93, "static_permittivity": 70.6, "refractive_index": 3.864, "birefringence": 0.916, "lowest_optical_vibration_at_Γ_in_cm⁻¹": 24, "highest_vibration_at_Γ_without_the_longitudinal_shift_in_cm⁻¹": 324, "highest_vibration_at_Γ_with_the_longitudinal_shift_in_cm⁻¹": 325}, "structure": {"cell": {"a": 11.289, "b": 3.83, "c": 10.924}, "sites": [["Sb", "4c", 0.0247, 0.25, 0.1739], ["Sb", "4c", 0.3474, 0.25, 0.9675], ["S", "4c", 0.0484, 0.25, 0.6266], ["S", "4c", 0.2096, 0.25, 0.3086], ["S", "4c", 0.3744, 0.25, 0.5577]], "relaxed_in": "PBEsol", "starting_structure": "a measured one from the Crystallography Open Database"}, "notes_on_the_results": {"notes": ["Our DFT code calculated the response to a field and the vibrations at Γ by perturbation theory in PBEsol, for the relaxed crystal. The k-mesh may be coarse for the vibrations. It wasn't refined further, since a small error in their forces would change the static permittivity by under 4%.", "Electronic permittivity ε∞, with the ions held: 10.77 along a, 17.63 along b and 16.39 along c, with a mean of 14.93. Well below the gap and above the vibrations, the mean gives a refractive index of 3.864, and the birefringence is 0.916. In PBEsol, whose gaps are usually too narrow, the least direct gap is only 1.20 eV, so the index and the figures that follow from it may be too large. In our tests r²SCAN's ε∞ was 7% above measurement in GaAs, but 29% in Cu₂O, whose band edge has d states.", "Born charges in e, as means over directions: Sb1 +4.91 (principal values +2.22, +5.52 and +6.98), Sb2 +4.77 (principal values +3.10, +4.23 and +6.97), S1 −3.31 (principal values −4.15, −3.97 and −1.81), S2 −2.91 (principal values −3.82, −3.53 and −1.39), S3 −3.45 (principal values −4.70, −4.09 and −1.56).", "Static permittivity, with the ions free and the cell held: 16.2 along a, 103 along b and 92.9 along c, with a mean of 70.6. Of the 55.6 that the ions add to the mean, 18.5 comes from the vibration at 119 cm⁻¹ (kinetic energy 72% S and 28% Sb), 14.5 from that at 87 cm⁻¹ (56% Sb and 44% S) and 9.27 from that at 56 cm⁻¹ (91% Sb). The lowest vibration that adds 0.1 or more is at 34 cm⁻¹ (79% Sb and 21% S), and adds 0.24. The polar vibrations' mean frequency, weighted by what each adds and taken over inverse squares, is 77 cm⁻¹.", "Optical vibrations at Γ, without the longitudinal shift, run from 24 to 324 cm⁻¹, and number 57. The lowest one's kinetic energy is 80% Sb and 20% S, and the highest one's 80% S and 20% Sb. With the field that a long polar wave brings, the highest frequency in any direction is 325 cm⁻¹."], "on_the_method": {"caveats": ["In PBEsol, whose gaps are usually too narrow, the least direct gap is only 1.20 eV, so the index and the figures that follow from it may be too large."]}}, "run_times": {"this_calculation": ["Our DFT code, PBEsol DFPT Γ-point phonons, permittivity and Born charges with their ground state (20 atoms, 48 k-points, 256-point k-mesh for the field's response in a reduced basis): 24 min on 16 vCPUs (Intel Xeon).", "Our DFT code, PBEsol DFPT permittivity and Born charges with their ground state (20 atoms, 216 k-points, 864-point k-mesh for the field's response in a reduced basis): 11 min on 32 vCPUs (AMD EPYC).", "Together these used 12 vCPU-hours."]}}